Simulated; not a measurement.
{"formula": "Ag2CuBr3", "space_group": "P3m1", "property": "spin–orbit splittings at the band edges", "method": {"name": "r²SCAN with spin–orbit coupling", "program": "dft", "known_error": "In our tests on 11 semiconductors with no atom heavier than tellurium, r²SCAN's split-off energies were typically 5% under the measured ones (in Carrier and Wei, arXiv:cond-mat/0403409), while its gaps are usually too narrow, and its spin splittings have had only one test against measurement (Sakano et al., arXiv:1205.3005)."}, "notes": ["The bands, and so the gap, were made self-consistent with spin–orbit coupling, with no atom moved.", "The remaining notes are on the crystal's structure and ground state.", "r²SCAN binds monovalent Cu in halides too weakly against divalent Cu and the metal, by 0.3 to 0.5 eV for each Cu atom in our tests against measurement. So it makes the real CuCl, CuBr and CuI unstable, and halides with less Cu too stable.", "r²SCAN+rVV10 puts Cu's and Ag's filled d levels too high, so such a compound's gap is typically 1 to 2 eV too narrow, and can close."], "structure": {"cell": {"a": 4.088, "c": 10.981}, "sites": [["Ag", "1a", 0, 0, 0], ["Ag", "1b", "1/3", "2/3", 0.3565], ["Cu", "1c", "2/3", "1/3", 0.6616], ["Br", "1a", 0, 0, 0.2378], ["Br", "1b", "1/3", "2/3", 0.5948], ["Br", "1c", "2/3", "1/3", 0.8814]], "relaxed_in": "r²SCAN+rVV10", "starting_structure": "a calculated one from the Alexandria database"}, "values": {"r²SCAN_gap_without_the_coupling_eV": 0.72, "r²SCAN_gap_with_the_coupling_eV": 0.71, "valence_top_at": "Γ", "conduction_bottom_at": "Γ", "valence_spin_splitting_meV": 2, "conduction_spin_splitting_meV": 0, "conduction_spin_splitting_coefficient_α_eV_Å": "under 0.05"}, "ground_state": {"method": "r²SCAN+rVV10", "program": "dft", "energy_above_hull_meV_per_atom": 79, "magnetic_order": "none"}, "notes_on_the_results": {"notes": ["Without the coupling, the valence edge at Γ has three levels within 201 meV. With it, the second pair of levels there lies 1.5 meV lower than the first, and the third 200 meV lower. The closest fit to one threefold level has a split-off energy of 2.1 meV. That doesn't count as a value, since unrelated levels can fit so small an energy by chance.", "Without the coupling, the conduction edge isn't a threefold level that lies clear of the other bands, so it gets no split-off energy.", "Spins at the valence edge: the band's two branches lie 2.1 meV apart. The edge lies 0.032 Å⁻¹ from Γ, where time reversal makes them meet, and under 1 meV higher than the band there. At Γ the level is fourfold, or nearly, so no one linear coefficient describes it.", "Spins at the conduction edge: the band's two branches lie within 1 meV of each other. Near Γ they have no splitting that is linear in k, or one with a coefficient under 0.05 eV Å. The fit gives about 0.022, which is too small to be resolved here."]}, "run_times": {"this_property": ["r²SCAN single point, 2 runs (6 atoms): 8 s (72 k-points) and 12 s (243 k-points) on 4 vCPUs (Intel Xeon).", "r²SCAN single point with band energies, 2 runs (6 atoms, 144 k-points): 10 s (bands at 4 k-points) and 23 s (bands at 122 k-points) on 4 vCPUs (Intel Xeon).", "r²SCAN+SOC single point with band energies (6 atoms, 144 k-points, with a search for the band edges over many further k-points): 21 s on 16 vCPUs (Intel Xeon).", "Together these used 9.1 vCPU-minutes."]}}